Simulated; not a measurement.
{"formula": "CoNb2O6", "space_group": "C2/m", "property": "magnetic ground state among collinear orders", "method": {"name": "r²SCAN+U (U = 2.3 eV on Co)", "program": "dft", "known_error": "On oxides and halides with a U in our tests, it told rightly whether a magnet has a net moment or is an antiferromagnet in 158 of 184, missed measured ordered moments by 0.3 μB on average, and gave an order to 10 of 11 that really have none. Its competing phases and elements may have used any of our builds. Put on one zero, their energies agreed within 0.13 meV per atom in nine of ten, but about one magnetic run in fifty ended in another state."}, "notes": ["The moments are spins alone, and a site's is that within a sphere whose radius is about 0.4 of its atom's shortest bond.", "A label such as O3 counts that element's sites, in the structure's order.", "In our tests on oxides, the gap in r²SCAN with a U missed measured ones by 0.5 eV on average, and was about as often too wide as too narrow."], "caution": "Some of these results are doubtful; see the notes after them.", "structure": {"cell": {"a": 9.842, "b": 3.75, "c": 6.615, "beta": 115.06}, "sites": [["Co", "2a", 0, 0, 0], ["Nb", "4i", 0.1838, 0, 0.6492], ["O", "4i", 0.0166, 0, 0.71], ["O", "4i", 0.3034, 0, 0.4316], ["O", "4i", 0.3492, 0, 0.9092]], "relaxed_in": "r²SCAN+U (U = 2.3 eV on Co)", "starting_structure": "a calculated one from the Alexandria database"}, "values": {"magnetic_order": "antiferromagnetic", "kind_of_order_is_decided_in_this_method": true, "net_moment_μB_per_formula_unit": 0.0, "site_moments_μB": {"Co": [2.59, -2.59], "O3": [0.03, -0.03]}, "list_of_orders": [{"order": "the ground state's order (spins opposed in none of the Co–Co pairs at 3.75 Å, none at 5.27 Å and all at 6.62 Å)", "energy_meV_per_magnetic_atom": -1.3}, {"order": "spins opposed in none of the Co–Co pairs at 3.75 Å, all at 5.27 Å and 1/3 at 6.62 Å", "energy_meV_per_magnetic_atom": -1.1}, {"order": "spins opposed in half of the Co–Co pairs at 3.75 Å, 3/4 at 5.27 Å and half at 6.62 Å", "energy_meV_per_magnetic_atom": -0.4}, {"order": "spins opposed in none of the Co–Co pairs at 3.75 Å, all at 5.27 Å and 2/3 at 6.62 Å", "energy_meV_per_magnetic_atom": -0.1}, {"order": "parallel spins", "energy_meV_per_magnetic_atom": 0}, {"order": "spins opposed in all of the Co–Co pairs at 3.75 Å, half at 5.27 Å and 2/3 at 6.62 Å", "energy_meV_per_magnetic_atom": 0.3}]}, "ground_state": {"method": "r²SCAN+U", "program": "dft", "energy_above_hull_meV_per_atom": 63}, "notes_on_the_results": {"notes": ["By their coarse meshes of k-points, the list's energies can be several meV off.", "The crystal lies 63 meV per atom above another structure of this formula, a measured one (COD 8103680) in space group Pbcn.", "Spins are parallel out to 5.27 Å, and opposed in all of the Co–Co pairs at 6.62 Å and in none at 7.47 Å. The spins form alternating (001) layers, 6.0 Å apart.", "This is the lowest state found from eight collinear starts. The list's distances and energies, per Co, are from rougher runs with fewer k-points, on the structure relaxed from parallel spins. With the full k-points, and relaxed only where that promised a gain, this state lies 1.2 meV per Co below parallel spins. Relaxing this order promised next to no gain, so its structure is the one to which the parallel start relaxed. The list leaves out further states, from +1.4 up.", "The electrons with a U may settle in several states, and this is the lowest that a search found in this cell. A run that starts from free atoms' orbitals, with high parallel spins, ends instead in another insulating state. That lies 13 meV per atom above the lowest state that a search of the orbitals finds, with both on a starting guess that a learned potential had relaxed and DFT hadn't."]}}